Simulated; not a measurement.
{"formula": "V3Ir", "space_group": "Pm-3n", "property": "sound speeds, the Debye temperature, and rough estimates of the thermal conductivity", "method": {"name": "Christoffel's equation for sound, starting from the crystal as relaxed in revPBE+D3", "program": "dft", "run_in": "revPBE+D3", "by_quantity": ["Debye temperature, longitudinal speed of sound, transverse speed of sound: revPBE+D3, from the elastic constants"], "in_general": "The elastic constants, from strained cells in the ground state's own method, give the speeds and the Debye temperature. Cahill's model gives the conductivity of a glass, and Slack's formula a rough one for the crystal, with no scattering calculated and the anharmonicity guessed from Poisson's ratio. In our test on 51 measured crystals, with r²SCAN's elastic constants, Slack's was typically off by a factor of 2.6, either way. The ground state's own program gives the stresses. Our own scripts fit the elastic constants to them, and apply the published formulas."}, "structure": {"cell": {"a": 4.698}, "sites": [["V", "6c", 0.25, 0, 0.5], ["Ir", "2a", 0, 0, 0]], "relaxed_in": "revPBE+D3", "starting_structure": "a measured one from the Crystallography Open Database"}, "values": {"longitudinal_sound_speed_of_a_polycrystal_in_km/s": 6.43, "shear_sound_speed_of_a_polycrystal_in_km/s": 3.58, "Debye_mean_of_the_sound_speeds_in_km/s": 3.96, "highest_sound_speed_in_any_direction_in_km/s": 6.84, "lowest_sound_speed_in_any_direction_in_km/s": 3.26, "acoustic_impedance_of_a_polycrystal_in_MRayl": 71.0, "Debye_temperature_from_the_elastic_constants_in_K": 502, "least_lattice_thermal_conductivity_at_300_K_by_Cahill's_model_in_W/(m_K)": 1.15, "lattice_thermal_conductivity_at_300_K_by_Slack's_formula_in_W/(m_K)": null}, "notes_on_the_results": {"notes": ["Sound, from the elastic constants by the DFT code's revPBE+D3: in a polycrystal 6.43 km/s lengthwise and 3.58 in shear, from a bulk modulus of 268 GPa, a shear modulus of 141 GPa and a density of 11.05 g/cm³. Its acoustic impedance is 71.0 MRayl.", "The three waves' speeds in km/s are 6.84, 3.26 and 3.26 along a. Over all directions they range from 3.26 to 6.84.", "Debye temperature: 502 K, from a mean speed of 3.96 km/s, which is over the single crystal's directions and weights the slowest waves most.", "Cahill's model gives 1.15 W/(m K) at 300 K for the conductivity that its lattice would have as a glass, which is roughly the least that it could have.", "In revPBE+D3 it is a metal, whose electrons carry and scatter heat, so Slack's estimate is left out."]}, "run_times": {"this_calculation": ["revPBE+D3 relaxation in a fixed cell for the elastic constants, 2 runs (8 atoms, 15×15×15 k-mesh, 4 steps): 25 s each on 16 vCPUs (AMD EPYC)."]}}